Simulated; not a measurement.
{"formula": "YbPdGa", "space_group": "Pnma", "property": "surface energy and work function", "of": {"face": "(0 0 1)", "termination": "Ga, with Pd at 0.24 Å beneath it as cut"}, "method": {"name": "r²SCAN on a slab", "program": "dft", "known_error": "In our r²SCAN tests, work functions were 0.2 eV too low on average and up to 0.7 (37 faces of 16 crystals), and five elements' mean surface energies within 21% of measurement; compounds' are untested."}, "notes": ["The surface stress is rough: in our test on one face of a metal, it went from 0.8 to 1.9 N/m with the mesh and the thickness.", "The slab is bare and stoichiometric. A learned potential (PET-OMat) chose its cut and starting positions, from which r²SCAN relaxed it. A reconstruction may have been missed, and no other thickness was tried.", "The values leave out spin–orbit coupling.", "The remaining notes are on the crystal's structure and ground state.", "r²SCAN binds trivalent Yb too weakly, by about 0.6 eV for each Yb atom beyond its usual error, and divalent YbCl₂ by 0.4, in our tests against measurement. It also puts Yb's filled 4f levels too high, which narrows the gap of a compound of divalent Yb or closes it."], "caution": "The crystal's structure or ground state is in some doubt; see the notes after the results.", "values": {"surface_energy_J_per_m2": 1.33, "work_function_eV": 4.01, "tensile_surface_stress_averaged_over_directions_N_per_m": 0.4, "outer_atoms_move_out_from_slab_middle_A": {"Ga": -0.14}}, "structure": {"cell": {"a": 6.927, "b": 4.399, "c": 7.635}, "sites": [["Yb", "4c", 0.0178, 0.25, 0.192], ["Pd", "4c", 0.2858, 0.25, 0.8955], ["Ga", "4c", 0.1676, 0.25, 0.5733]], "relaxed_in": "r²SCAN", "starting_structure": "a calculated one from the Materials Project", "slab": {"atoms": 24, "thickness_A": 15.3, "surface_cell": {"a": 4.4, "b": 6.93, "gamma": 90.0}}}, "ground_state": {"method": "r²SCAN", "program": "dft", "energy_above_hull_meV_per_atom": 0, "magnetic_order": "none"}, "notes_on_the_results": {"notes": ["The cut breaks 13.1 Pd–Ga (2.60 Å), 13.1 Yb–Ga (3.09 to 3.16 Å), 6.6 Yb–Pd (2.93 Å) and 6.6 Yb–Yb (3.67 Å) bonds per nm², for the two new faces together.", "Another cut of this face gives 1.31 J/m².", "The remaining notes are on the crystal's structure and ground state.", "Learned potentials relaxed some other structures of this formula and put them higher, and DFT didn't calculate them, so one may still be lower.", "Spin–orbit coupling takes the ground state's density of states at the Fermi level from 0.94 to 1.65 per eV per atom. So large a change may come from a sharp peak, and is then unreliable."]}, "run_times": {"this_property": ["The learned potential PET-OMat, first guess at the structure, which DFT may not use (12 atoms): 12 s on 4 vCPUs (AMD EPYC).", "The learned potential PET-OMat, screening and relaxations of candidate slabs, 4 runs (at most 112 atoms): from 35 s (1 face) to 4.0 min (14 faces) on 16 vCPUs (AMD EPYC), summing to 6.8 min.", "r²SCAN relaxation in a fixed cell, 7 runs (cell with vacuum): from 43 s (24 atoms, 54 k-points, 5 steps) to 3.8 min (48 atoms, 27 k-points, 4 steps) on 16 vCPUs (Intel Xeon), summing to 13 min.", "r²SCAN single point, 11 runs: from 30 s (12 atoms, 936 k-points) to 6.7 min (48 atoms, 52 k-points, cell with vacuum) on 16 vCPUs (Intel Xeon), summing to 19 min.", "Together these used 10 vCPU-hours.", "These runs were for 7 cuts of its faces together."]}}